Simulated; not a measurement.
{"formula": "Ba5In4Te4S7", "space_group": "Imm2", "property": "the gap in a hybrid that is tuned to an exact condition in this crystal", "method": {"name": "an optimally tuned hybrid, starting from the crystal as relaxed in r²SCAN+rVV10", "program": "Our DFT code; Quantum ESPRESSO 7.5 and the patched development version 8.0dev_s227 for the tuning; Wannier90 4.0.3", "run_in": "an optimally tuned hybrid with spin–orbit coupling", "in_general": "It is a PBE-based variant of Wing et al.'s hybrid (arXiv:2012.03278). Exact exchange has a share 1/ε∞ at long range. At short range it is tuned until removing an electron from a valence Wannier function costs its level's depth. Elements beyond Ni bring spin–orbit coupling. On 16 simple solids' measured cells, ours missed measured gaps by 0.13 eV on average, 0.4 at worst, allowing for omitted zero-point motion. Quantum ESPRESSO gives the energies, Wannier90 the function, pydefect the images' term and our DFT code the bands. Our own scripts find the share and the function's level and spread, and take spin–orbit coupling and off-mesh edges from a simpler hybrid.", "caveats": ["With r²SCAN's permittivity in place of a hybrid's, this version's gaps lay 0.1 eV under the published method's on average in 16 solids, and 0.3 eV under at most."]}, "notes": ["The crystal as relaxed in r²SCAN+rVV10 was calculated, with no atom moved, in a hybrid based on PBE whose share of exact exchange changes smoothly with the distance between electrons, from one value to another, and is half-way at 1.3 Å. That distance, set by a range parameter of 0.2 per bohr, is held fixed. Quantum ESPRESSO and Wannier90 tuned the share, and our DFT code gave the bands."], "structure": {"cell": {"a": 4.391, "b": 39.104, "c": 7.361}, "sites": [["Ba", "2a", 0, 0, 0], ["Ba", "4d", 0, 0.1134, 0.1506], ["Ba", "4d", 0, 0.1846, 0.6505], ["In", "4d", 0, 0.302, 0.6298], ["In", "4d", 0, 0.4458, 0.0092], ["Te", "4d", 0, 0.0893, 0.6524], ["Te", "4d", 0, 0.2407, 0.0633], ["S", "2b", 0, 0.5, 0.1831], ["S", "4d", 0, 0.3418, 0.8835], ["S", "4d", 0, 0.3474, 0.3977], ["S", "4d", 0, 0.4476, 0.6744]], "relaxed_in": "r²SCAN+rVV10", "starting_structure": "a measured one from the Crystallography Open Database"}, "values": {"band_gap_by_the_optimally_tuned_hybrid_in_eV": 2.5, "excess_of_the_least_direct_gap_over_the_band_gap_by_the_optimally_tuned_hybrid_in_eV": 0.01, "tuned_share_of_exact_exchange_at_short_range_in_%": 34.1, "spread_of_the_Wannier_function_that_it's_tuned_on_in_Å²": 3.47}, "notes_on_the_results": {"notes": ["At long range the share is 17.0%, the inverse of the electronic permittivity, which by perturbation theory in r²SCAN is 5.89, the mean of the principal values 5.49, 5.68 and 6.49.", "The share at short range was tuned on a Wannier function of the topmost isolated valence bands (29 per formula unit). Of the functions nearest to Te, which make up 68% of the levels near the valence top, it had the highest mean level in a first trial. Its centre is at Te, and its spread is 3.47 Å².", "In exact theory, taking an electron out of the highest filled level costs just that level's depth. A solid's bands are too spread out to show whether a hybrid obeys this, so it is asked of the function. In a cell of 80 atoms, with 0.22 eV added for the hole's periodic images, taking the electron out cost 0.10 eV more than the depth at a share of 27%, and 0.02 eV more than the depth at a share of 33%. A straight line through those gives the tuned share, 34.1%. An error of a tenth in the images' term would move that by 1.7 points.", "Band gap in the tuned hybrid, with spin–orbit coupling: 2.50 eV, indirect, from a point near k = (0.04, 0.04, 0) to Γ. At their nearest, the two edges' k-points lie 0.06 Å⁻¹ apart. The least direct gap is 2.51 eV, at Γ. Without the coupling the band gap is 2.60 eV. The change that the coupling makes was found on a coarser k-mesh. Here k is in the reciprocal axes of the conventional cell."]}, "run_times": {"this_calculation": ["Our DFT code, r²SCAN DFPT permittivity and Born charges with their ground state (20 atoms, 40 k-points, 360-point k-mesh for the density and further k-points of its own for the field's response): 5.7 min on 16 vCPUs (Intel Xeon).", "pydefect, image-charge correction: 1 s on 4 vCPUs (AMD EPYC).", "Our DFT code, PBE-based global hybrid single point with band energies (20 atoms, 36 k-points, bands at 3 k-points): 4.9 min on 32 vCPUs (AMD EPYC).", "Our DFT code, PBE-based global hybrid single point with band energies (20 atoms, 15 k-points, bands at 5 k-points): 5.2 min on 16 vCPUs (AMD EPYC).", "Our DFT code, range-separated hybrid single point (20 atoms, 36 k-points): 3.9 min on 32 vCPUs (AMD EPYC).", "Our DFT code, range-separated hybrid single point (20 atoms, 15 k-points): 2.9 min on 16 vCPUs (AMD EPYC).", "Our DFT code, r²SCAN+SOC single point with band energies (20 atoms, 15 k-points, with a search for the band edges over many further k-points): 5 s on one H100 GPU.", "Our DFT code, PBE-based global hybrid+SOC single point with band energies (20 atoms, 15 k-points, bands at 2 k-points): 69 min on 8 vCPUs (AMD EPYC)."]}}